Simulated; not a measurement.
{"formula": "La4CN", "space_group": "P2/m", "property": "orbital make-up of the electronic states", "method": {"name": "r²SCAN+rVV10, with Löwdin's projections of the states", "program": "our DFT code", "known_error": "In our tests on 61 crystals, our DFT code and VASP agreed within 0.05 eV on a centre and 1 point on a share nine times in ten, but another choice of orbitals often changes a share by 10 to 60% of itself, and typically moves a centre by 0.1 eV, or by 0.3 for an early metal's d and 0.7 for a metal's p."}, "notes": ["Our DFT code projects the states on free atoms' orbitals, made orthogonal by Löwdin's method, and our own script averages over energy, so counts and shares are approximate.", "A shell's centre is the mean energy of the middle 80% of its filled states, over all its element's atoms, and its marks are the means around their 10% and 90% points. Its count includes its share of the bonds, so a formally empty shell has one too.", "What a shell has below the lowest energy that is counted, as in the 2s bands of N, O and F, is left out, so its count can be short.", "Energies are from the Fermi level, and states are counted down to −12 eV. A shell may have gaps between its marks, so its centre is a mean and needn't be a level. Weight in a distant band can pull a mark far out, and the centre too.", "Densities of states are of both spins, and are converged to about 5%, except beside narrow peaks and in dips. Those at the Fermi level are averaged over about 0.1 eV, so beside a steep edge they take in its tail.", "The rest of the states lies in shells that aren't named, such as most elements' outer s, or in no orbital, as between the atoms. Most metals' empty p shells aren't projected on, so their neighbours' counts and shares take in part of that weight.", "The d shell of La is wide enough to take in part of the neighbours' states, so its weight in the filled states and at the Fermi level can be too high.", "The f shell of La is empty in the free atom, so its count is mixed in from other states, and its weight in the filled states and at the Fermi level depends much on the projection.", "The remaining notes are on the crystal's structure and ground state.", "r²SCAN+rVV10 can give a metal moments that are too large, or that the real one lacks, and can choose the wrong order."], "caution": "The crystal's structure or ground state is in some doubt; see the notes after the results.", "values": {"filled_shells": {"La 5d": {"electrons_per_atom": 2.0, "centre_eV": -1.79, "lower_mark_eV": -4.6, "upper_mark_eV": -0.3}, "La 4f": {"electrons_per_atom": 0.2, "centre_eV": -1.94, "lower_mark_eV": -4.4, "upper_mark_eV": -0.2}, "C 2p": {"electrons_per_atom": 2.9, "centre_eV": -2.06, "lower_mark_eV": -2.6, "upper_mark_eV": -1.5}, "N 2p": {"electrons_per_atom": 3.8, "centre_eV": -3.32, "lower_mark_eV": -3.7, "upper_mark_eV": -2.6}}, "states_at_the_fermi_level_per_eV_per_atom": 0.63, "mean_states_per_eV_per_atom_in_ranges_from_the_fermi_level": {"−1.5 to 0 eV": 0.55, "−0.3 to 0 eV": 0.63, "0 to 0.3 eV": 0.67, "0 to 1.5 eV": 1.0}, "shares_at_the_fermi_level_percent": {"La 5d": 73, "La 4f": 8, "C 2p": 3, "N 2p": 1, "the rest": 14}, "states_at_the_fermi_level_per_eV_per_atom_of_its_element": {"La 5d": 0.69, "La 4f": 0.076, "C 2p": 0.12, "N 2p": 0.049}}, "structure": {"cell": {"a": 6.402, "b": 3.704, "c": 7.396, "beta": 115.07}, "sites": [["La", "2m", 0.2347, 0, 0.7875], ["La", "2n", 0.2746, 0.5, 0.2145], ["C", "1a", 0, 0, 0], ["N", "1e", 0.5, 0.5, 0]], "relaxed_in": "r²SCAN+rVV10", "starting_structure": "a calculated one from the Alexandria database"}, "ground_state": {"method": "r²SCAN+rVV10", "program": "our DFT code", "energy_above_hull_meV_per_atom": 3, "magnetic_order": "ferromagnetic", "kind_of_order_is_decided_in_this_method": false}, "notes_on_the_results": {"notes": ["Within 1.5 eV of the Fermi level the density of states, per eV and atom and averaged over about 0.1 eV, is highest (1.43) at the upper end of that range. Within 1.5 eV of the Fermi level it is lowest (0.043) at the lower end of that range.", "The remaining notes are on the crystal's structure and ground state.", "The crystal's strongest bonds, judged by their lengths, formed layers before its relaxation, and now form a three-dimensional network."]}, "run_times": {"this_property": ["Our DFT code, r²SCAN+rVV10 single point with density of states (6 atoms, 360 k-points, 2,160-point k-mesh for the density of states, spin-polarised): 79 s on 16 vCPUs (AMD EPYC)."]}}